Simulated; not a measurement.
{"formula": "TbTaO4", "space_group": "C2/c", "property": "point defect", "of": {"defect": "interstitial Ta"}, "method": {"name": "HSE06 supercell at one k-point, with the atoms held where r²SCAN left them after a search in PBEsol, and corrected for its size", "program": "VASP 6.6.1, with our DFT code for the band gap and the permittivities, and pydefect 0.10.1 for the correction"}, "notes": ["Charges from +5 to −1 were calculated, in a supercell of 60 atoms whose images lie 9.9 Å apart. There, at one mean-value k-point, away from Γ, VASP relaxed 18 defect structures with PBEsol, and then, with r²SCAN, the best at each charge that the defect held. A relaxation stops, often at its first step in the second functional, once it is predicted to gain under 4 meV more in the first or 8 meV in the second, and that gain is counted. One that runs out of steps may have up to 50 meV left. The size correction (after Kumagai and Oba) uses a static permittivity of 13 to 30 by axis.", "Each charge's spin was chosen at a k-point that splits degenerate levels, and in PBEsol unless another came close there, so a higher one may be the true one. Only its likeliest places were calculated, so a lower one may have been missed. Only the nearest neighbours are listed, so longer bonds may be left out.", "The remaining notes are on the crystal's structure and ground state.", "Tb is calculated as trivalent, with its 4f electrons held in the core, so their moment and levels are left out. Its PAW file is pslibrary's, regenerated with an added f projector that was set by agreement with VASP.", "Tb's filled 4f level can really lie above the anions' bands, and narrow the gap greatly.", "The gap in r²SCAN is usually too narrow, unless a real 4f level lies inside it.", "The ground state's values with spin–orbit coupling are our DFT code's without it, plus the changes that VASP finds in r²SCAN, since our DFT code can't add it with our PAW files that hold 4f electrons in the core."], "caution": "Some of these results are doubtful; see the notes after them.", "structure": {"cell": {"a": 7.01, "b": 10.995, "c": 5.07, "beta": 130.61}, "sites": [["Tb", "4e", 0, 0.1313, 0.25], ["Ta", "4e", 0, 0.6017, 0.25], ["O", "8f", 0.1564, 0.2905, 0.6602], ["O", "8f", 0.2421, 0.4686, 0.21]], "relaxed_in": "r²SCAN", "starting_structure": "a calculated one from the Materials Project"}, "values": {"host_band_gap_eV": 5.71, "stable_charges": [5, 4, 3, 1, 0, -1], "further_charges_may_be_stable": true, "transition_levels": [{"charges": "+5/+4", "above_valence_band_eV": 2.95, "below_conduction_band_eV": 2.76}, {"charges": "+4/+3", "above_valence_band_eV": 2.97, "below_conduction_band_eV": 2.73}, {"charges": "+3/+1", "above_valence_band_eV": 3.67, "below_conduction_band_eV": 2.04}, {"charges": "+1/0", "above_valence_band_eV": 4.45, "below_conduction_band_eV": 1.26}, {"charges": "0/-1", "above_valence_band_eV": 4.73, "below_conduction_band_eV": 0.97}]}, "ground_state": {"method": "r²SCAN", "program": "our DFT code", "energy_above_hull_meV_per_atom": 0, "magnetic_order_without_4f_moments": "none"}, "notes_on_the_results": {"notes": ["VASP then ran HSE06 on seven of the defect's structures and on the perfect cell, with the atoms held. Those are the states that were stable in r²SCAN or might become so, with any other spin that lay lowest in PBEsol but that neither of the two could hold, and the hybrid hasn't tested any other charge. The valence-band top is the perfect cell's highest level, moved by r²SCAN's step from its k-point to the true top, and the gap of 5.7 eV is HSE06's by our DFT code. These values leave out spin–orbit coupling, which narrows the ground state's gap by 0.04 eV. The 4f electrons of Tb are held in the core, so any band edge, level or trapping that they would bring is left out.", "As the Fermi level rises through the gap, the defect's charge goes from +5 to +4, then +3, then +1, then 0, then −1. (+5/+4) lies 2.95 eV above the valence-band top and 2.76 eV below the conduction-band bottom. (+4/+3) lies 2.97 eV above the valence-band top and 2.73 eV below the conduction-band bottom. (+3/+1) lies 3.67 eV above the valence-band top and 2.04 eV below the conduction-band bottom. It takes more than one electron at once, but there the charge +2 lies 0.01 eV higher, so near that a negative U isn't shown. (+1/0) lies 4.45 eV above the valence-band top and 1.26 eV below the conduction-band bottom. (0/−1) lies 4.73 eV above the valence-band top and 0.97 eV below the conduction-band bottom.", "Counting from the valence-band top, the study from r²SCAN's energies, in the same gap, has (+5/+3) at 2.99 eV; (+3/+2) at 3.61 eV; (+2/+1) at 3.63 eV; (+1/0) at 4.39 eV; (0/−1) at 4.71 eV.", "At a charge of +3, it has 6 O at 1.96 to 2.26 Å. At a charge of +4, with one unpaired electron and 63% of the atoms' spin on one Ta, it has 6 O at 1.98 to 2.09 Å. At a charge of +1, it has 6 O at 2.04 to 2.28 Å. At a charge of +5, it has 6 O at 1.87 to 2.04 Å, and one Ta atom has moved 0.9 Å away from it. At a charge of 0, with one unpaired electron and 83% of the atoms' spin on three Ta, it has 6 O at 2.10 to 2.25 Å.", "Where Ta has a partly filled d or f shell, its levels are less sure, since its structures and spins come from semilocal functionals, and a hybrid too can misplace such a shell. A real Tb ion may take a hole itself, and turn tetravalent, so a state or level that has holes on other atoms may not be real. At a charge of +5 the correction for the cell's size is 3.7 eV. It takes the charge as a point, and hasn't been tested here at so high a charge, so what rests on that state is less sure than usual.", "The charge +4 is stable by only 0.01 eV, which is within this method's error, so it may not be stable at all. In such a compound of Ta, HSE06's gap may be too wide as well as too narrow, and the levels' depths err with it.", "Another form of this crystal is 4 meV per atom lower, so this one may be unstable to a distortion that this supercell can't hold."], "on_the_method": {"known_error": "This sort of defect wasn't checked systematically, but donors' levels deeper than 0.1 eV were 0.3 eV from measured ones on average, and anion vacancies' 0.5 eV."}}, "run_times": {"this_property": ["Our DFT code, r²SCAN single point (12 atoms, 75 k-points): 6 s on 4 vCPUs (AMD EPYC).", "Our DFT code, HSE06 single point with band energies (12 atoms, 45 k-points, bands at 5 k-points): 50 s on 16 vCPUs (AMD EPYC).", "Our DFT code, r²SCAN single point with band energies (12 atoms, 128 k-points, bands at 4 k-points): 6 s on 4 vCPUs (AMD EPYC).", "Our DFT code, r²SCAN DFPT Γ-point phonons, permittivity and Born charges with their ground state (12 atoms, 75 k-points, 144-point k-mesh for the field's response in a reduced basis, 672-point k-mesh for the sum of the electric susceptibility): 3.7 min on 16 vCPUs (AMD EPYC).", "pydefect, finite-size charge corrections, 28 runs: 2 to 3 s each on 4 vCPUs, summing to 57 s.", "Its runs, timed or not, include those on the perfect crystal, and the semilocal search for the defect's structures."]}}